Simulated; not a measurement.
{"material": "amorphous Si₇₃Al₂₀B₇ oxynitride with 65% N", "family": "silicate glasses and oxynitrides", "design": {"base": "Si", "second": "B", "second_percent": 7, "third": "Al", "third_percent": 20, "fourth": null, "fourth_percent": 0, "nitrogen": 65}, "nominal_atomic_percent": {"Al": 8.31, "B": 2.91, "N": 38.0, "O": 20.46, "Si": 30.32}, "method": "One cell of this glass, which learned potentials quenched from the melt and DFT then relaxed. One cell's values scatter about the glass's. Springs kept the hot anions from pairing. So fast a quench leaves more disorder than a real glass has, and the composition may really crystallise or unmix. VASP then calculated the cells in r²SCAN+rVV10 at one k-point, without spin. A cell counts as relaxed if no force is over 0.15 eV/Å. A learned potential proposes how the ions follow a strain or a field, and directions in which it slides are pinned. That can leave one cell's modulus a fifth too high. The moduli are Voigt's averages, an upper bound. Neighbours are counted within 1.32 times the cation's usual distance to its three nearest anions, and their means are over the cations. The mean bond length averages each kind of bond's median. The formation energy is from the elements' crystals and molecules, whose runs had their own cutoff and k-meshes, with no correction. The electrons' responses are plain r²SCAN's. The spectrum is of independent electrons on a finer mesh, with the empty bands raised by HSE06's shift. Tauc's line is fitted where α is 30,000 to 200,000 per cm, and no gap is given where it ends well below the cells' lowest transitions. The index is at 633 nm, from ε∞ in a finite field, with that spectrum's dispersion.", "check_against_measurements": {"summary": "Against measurements on dense films and bulk glasses of oxides and oxynitrides, this method's mean error, and its root-mean-square error in a change, were: density 1% low and 5% (45 cases); Young's modulus 18% low and 21% (29 cases); index 1% high and 3% (34 cases); dielectric constant κ 3% low and 37% (76 cases); Tauc gap 13% low and 23% (31 cases, and 1 with no value). Over amorphous materials of all sorts, they were 1% high and 2% for 50 bond lengths, and 1% high and 13% for 53 coordination numbers. No formation energy or thermal conductivity was compared.", "properties": {"density": {"bar": "met", "least_change_taken_as_resolved": "12%"}, "Young's modulus": {"bar": "missed, with an error in a change of 21% (23% among films), against a bar of 11% and 64% for predicting no change", "least_change_taken_as_resolved": "26%"}, "refractive index": {"bar": "missed, with an error in a change of 4.1% among films, against a bar of 3.5% and 19% for predicting no change", "least_change_taken_as_resolved": "7%"}, "dielectric constant κ": {"bar": "missed, with an error in a change of 37% (45% among films), against a bar of 15% and 90% for predicting no change", "least_change_taken_as_resolved": "57%"}, "Tauc gap": {"bar": "missed, with an error in a change of 23%, against a bar of 9% and 39% for predicting no change", "least_change_taken_as_resolved": "26%"}, "mean bond length": {"bar": "missed, with an error in a change of 2.7% among films, against a bar of 2% and 22% for predicting no change", "least_change_taken_as_resolved": "4%"}, "mean coordination number": {"bar": "missed, with an error in a change of 13% (15% among films), against a bar of 10% and 69% for predicting no change", "least_change_taken_as_resolved": "17%"}}}, "atoms_in_the_cell": {"Al": 8, "B": 3, "N": 39, "O": 20, "Si": 31}, "density_g_per_cm3": 2.817, "youngs_modulus_gpa": 182.961, "mean_coordination": 3.952, "mean_bond_length_angstrom": 1.719, "formation_energy_ev_per_atom": -1.673, "bulk_modulus_gpa": 112.785, "shear_modulus_gpa": 74.397, "failures": [], "structure_from_the_learned_potential": {"cubic_cell_side_angstrom": 10.556, "positions_angstrom": {"Al": [[0.007, 6.469, 1.783], [8.291, 9.275, 5.607], [1.005, 4.152, 0.157], [7.746, 6.335, 5.098], [9.546, 3.355, 8.137], [7.924, 8.409, 9.349], [7.569, 0.215, 3.484], [5.374, 6.176, 1.031]], "B": [[8.741, 4.53, 5.813], [5.004, 1.435, 8.883], [6.507, 9.85, 0.882]], "N": [[2.189, 8.164, 4.672], [5.843, 0.415, 8.309], [5.373, 2.718, 9.437], [2.678, 3.295, 2.796], [8.066, 6.589, 9.036], [3.195, 0.256, 4.051], [4.274, 7.129, 10.535], [2.893, 10.427, 6.482], [4.875, 1.621, 5.784], [7.75, 9.297, 0.415], [3.661, 9.042, 8.631], [3.108, 8.787, 2.101], [6.386, 0.046, 2.096], [2.679, 6.357, 8.159], [0.704, 9.946, 3.265], [5.271, 9.705, 0.111], [0.127, 4.8, 9.005], [8.103, 7.548, 6.499], [3.697, 5.984, 3.171], [4.602, 8.51, 4.461], [3.54, 1.322, 8.748], [0.247, 6.171, 6.352], [8.987, 5.183, 4.558], [9.157, 0.662, 2.101], [6.203, 6.482, 4.305], [9.583, 1.515, 7.66], [1.045, 10.22, 8.807], [2.641, 3.241, 0.015], [1.42, 5.456, 1.39], [0.108, 7.559, 8.353], [5.683, 7.726, 2.018], [7.177, 2.157, 6.206], [1.277, 4.739, 4.163], [8.22, 3.879, 9.383], [7.369, 2.408, 0.893], [9.512, 3.475, 6.281], [8.971, 0.661, 4.779], [10.126, 8.852, 5.653], [0.001, 7.101, 3.497]], "O": [[6.388, 8.367, 8.483], [1.845, 7.901, 10.201], [9.338, 5.961, 0.68], [9.036, 9.525, 8.507], [3.923, 5.53, 5.809], [0.36, 2.129, 3.648], [7.486, 8.925, 3.92], [7.616, 5.123, 6.563], [10.25, 3.055, 0.781], [6.793, 10.077, 6.024], [6.148, 4.784, 0.459], [5.447, 3.978, 4.42], [9.485, 0.786, 10.259], [2.384, 0.882, 1.526], [6.654, 1.94, 3.561], [5.522, 6.007, 7.758], [10.331, 8.933, 0.389], [4.717, 2.229, 1.553], [3.584, 3.992, 7.955], [2.248, 2.479, 5.464]], "Si": [[9.194, 10.024, 0.796], [7.118, 6.476, 7.633], [4.842, 5.492, 4.468], [6.04, 8.055, 3.653], [2.71, 10.437, 8.198], [3.267, 1.223, 5.456], [6.025, 2.592, 4.989], [2.289, 4.989, 2.75], [2.365, 10.276, 2.673], [3.365, 7.708, 3.474], [6.741, 3.491, 10.206], [9.98, 0.279, 8.635], [0.633, 8.679, 9.513], [4.47, 8.498, 1.045], [3.988, 5.476, 7.42], [5.297, 9.463, 8.962], [8.88, 1.882, 6.118], [3.289, 9.409, 5.143], [1.581, 3.083, 4.109], [10.203, 0.697, 3.537], [0.941, 6.068, 7.96], [6.163, 1.694, 1.933], [3.634, 2.987, 9.229], [6.158, 0.826, 6.687], [0.04, 5.75, 4.66], [9.047, 2.026, 0.888], [3.091, 2.375, 1.442], [0.552, 8.532, 4.285], [3.17, 7.522, 9.339], [9.912, 7.609, 6.782], [9.009, 5.386, 9.75]]}}, "structure_relaxed_by_dft": {"cubic_cell_side_angstrom": 10.538, "positions_angstrom": {"Al": [[0.0, 6.48, 1.779], [8.274, 9.252, 5.592], [1.004, 4.154, 0.165], [7.728, 6.323, 5.094], [9.536, 3.34, 8.132], [7.909, 8.378, 9.348], [7.553, 0.217, 3.494], [5.415, 6.194, 0.999]], "B": [[8.728, 4.515, 5.795], [5.004, 1.426, 8.863], [6.494, 9.813, 0.894]], "N": [[2.186, 8.16, 4.671], [5.839, 0.412, 8.285], [5.365, 2.71, 9.418], [2.667, 3.295, 2.79], [8.039, 6.559, 9.027], [3.175, 0.268, 4.041], [4.274, 7.113, 10.508], [2.883, 10.418, 6.471], [4.863, 1.625, 5.769], [7.743, 9.265, 0.427], [3.658, 9.019, 8.602], [3.095, 8.779, 2.096], [6.377, 0.033, 2.103], [2.674, 6.334, 8.138], [0.696, 9.93, 3.261], [5.267, 9.691, 0.105], [0.123, 4.785, 8.995], [8.087, 7.534, 6.492], [3.685, 5.981, 3.168], [4.594, 8.511, 4.443], [3.531, 1.313, 8.745], [0.241, 6.164, 6.342], [8.966, 5.172, 4.548], [9.156, 0.666, 2.088], [6.186, 6.48, 4.304], [9.571, 1.505, 7.647], [1.044, 10.199, 8.798], [2.639, 3.246, 0.016], [1.419, 5.47, 1.387], [0.109, 7.538, 8.349], [5.676, 7.725, 2.007], [7.17, 2.155, 6.183], [1.271, 4.739, 4.153], [8.215, 3.855, 9.373], [7.356, 2.393, 0.89], [9.498, 3.47, 6.276], [8.962, 0.66, 4.766], [10.109, 8.848, 5.657], [10.53, 7.099, 3.496]], "O": [[6.384, 8.344, 8.457], [1.853, 7.881, 10.177], [9.319, 5.954, 0.68], [9.026, 9.489, 8.512], [3.915, 5.521, 5.792], [0.362, 2.131, 3.646], [7.486, 8.9, 3.908], [7.584, 5.114, 6.548], [10.246, 3.053, 0.793], [6.786, 10.065, 5.997], [6.143, 4.771, 0.458], [5.44, 3.975, 4.4], [9.47, 0.782, 10.234], [2.363, 0.886, 1.512], [6.647, 1.936, 3.554], [5.5, 5.983, 7.762], [10.332, 8.918, 0.416], [4.707, 2.221, 1.556], [3.577, 3.966, 7.925], [2.237, 2.49, 5.472]], "Si": [[9.18, 10.005, 0.802], [7.095, 6.458, 7.625], [4.828, 5.487, 4.448], [6.03, 8.045, 3.643], [2.706, 10.417, 8.186], [3.253, 1.23, 5.445], [6.015, 2.592, 4.974], [2.283, 4.99, 2.741], [2.348, 10.261, 2.661], [3.351, 7.697, 3.465], [6.732, 3.476, 10.187], [9.963, 0.268, 8.617], [0.632, 8.66, 9.51], [4.45, 8.49, 1.036], [3.974, 5.453, 7.401], [5.292, 9.44, 8.937], [8.876, 1.879, 6.103], [3.286, 9.402, 5.135], [1.579, 3.088, 4.108], [10.185, 0.703, 3.528], [0.934, 6.05, 7.948], [6.153, 1.677, 1.924], [3.629, 2.975, 9.216], [6.148, 0.829, 6.666], [0.034, 5.746, 4.651], [9.036, 2.031, 0.879], [3.081, 2.373, 1.437], [0.548, 8.522, 4.289], [3.173, 7.503, 9.31], [9.888, 7.601, 6.785], [8.99, 5.366, 9.738]]}}, "run_times": ["melt and quench on the learned potential PET-MAD-S 1.6 (with VASP's single points, to correct its pressure), 6 runs (99 to 101 atoms): 6,069 to 8,534 s each on 4 vCPUs (AMD EPYC, Intel Xeon).", "r²SCAN+rVV10 relaxation in VASP, 6 runs (99 to 101 atoms): 168 to 601 s each on 16 vCPUs (AMD EPYC, Intel Xeon).", "r²SCAN response to a field in VASP, 4 runs (99 to 101 atoms): 397 to 1,093 s each on 16 vCPUs (AMD EPYC, Intel Xeon).", "r²SCAN+rVV10 force constants in VASP, 4 runs (99 to 101 atoms): 351 to 1,055 s each on 16 vCPUs (AMD EPYC, Intel Xeon).", "r²SCAN+rVV10 elastic constants in VASP, 6 runs (99 to 101 atoms): 677 to 3,846 s each on 16 vCPUs (AMD EPYC, Intel Xeon).", "HSE06 levels in VASP, 4 runs (99 to 101 atoms): 71 to 164 s each on 16 vCPUs (AMD EPYC, Intel Xeon).", "r²SCAN optical spectrum in VASP, 4 runs (99 to 101 atoms): 468 to 707 s each on 16 vCPUs (AMD EPYC)."]}